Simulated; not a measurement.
{"formula": "TaVB3", "space_group": "Cmcm", "property": "Bader charges", "method": {"name": "r²SCAN, with Bader's analysis of the density", "program": "our DFT code", "known_error": "In our tests on over 100 crystals, our DFT code's and VASP's mean charges of an element differed by 0.01 e in the median, and by about 0.3 e at most, in perchlorates, where our DFT code's match a calculation with all the electrons."}, "notes": ["Sites are numbered by element in the order of the structure's list, and are given only where an element's atoms differ by 0.05 e or more.", "A Bader charge is not an oxidation state: in a salt it's usually smaller, and in an alloy it also counts how the atoms share the space.", "Our own script averages the atoms' charges, and gives any maximum of the density on a bond between two like atoms of a non-metal or metalloid to those atoms.", "Electrons between the atoms, as in an electride, count as an atom's unless the density has a maximum there.", "The values leave out spin–orbit coupling."], "structure": {"cell": {"a": 3.191, "b": 18.712, "c": 3.049}, "sites": [["Ta", "4c", 0, 0.0726, 0.25], ["V", "4c", 0, 0.7948, 0.25], ["B", "4c", 0, 0.3779, 0.25], ["B", "4c", 0, 0.4759, 0.25], ["B", "4c", 0, 0.6729, 0.25]], "relaxed_in": "r²SCAN", "starting_structure": "a calculated one from the Alexandria database"}, "values": {"mean_charges_e": {"Ta": 1.56, "V": 1.11, "B": -0.89}, "charges_of_unlike_sites_e": {"B1": -0.9, "B2": -0.83, "B3": -0.95}, "mean_basin_volumes_Å3": {"Ta": 10.9, "V": 9.2, "B": 8.5}}, "ground_state": {"method": "r²SCAN", "program": "our DFT code", "energy_above_hull_meV_per_atom": 19, "magnetic_order": "none"}, "run_times": {"this_property": ["Our DFT code, r²SCAN single point with Bader charges (10 atoms, 960 k-points): 33 s on 4 vCPUs (AMD EPYC)."]}}